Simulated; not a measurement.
{"formula": "Sr3Ni2Cu2As4", "space_group": "P-3m1", "property": "orbital make-up of the electronic states", "method": {"name": "r²SCAN, with Löwdin's projections of the states", "program": "our DFT code", "known_error": "In our tests on 61 crystals, our DFT code and VASP agreed within 0.05 eV on a centre and 1 point on a share nine times in ten, but another choice of orbitals often changes a share by 10 to 60% of itself, and typically moves a centre by 0.1 eV, or by 0.3 for an early metal's d and 0.7 for a metal's p."}, "notes": ["Our DFT code projects the states on free atoms' orbitals, made orthogonal by Löwdin's method, and our own script averages over energy, so counts and shares are approximate.", "A shell's centre is the mean energy of the middle 80% of its filled states, over all its element's atoms, and its marks are the means around their 10% and 90% points. Its count includes its share of the bonds, so a formally empty shell has one too.", "Energies are from the Fermi level, and states are counted down to −12 eV, or −17 for As 4s and As 4p. A shell may have gaps between its marks, so its centre is a mean and needn't be a level. Weight in a distant band can pull a mark far out, and the centre too.", "Densities of states are of both spins, and are converged to about 5%, except beside narrow peaks and in dips. Those at the Fermi level are averaged over about 0.1 eV, so beside a steep edge they take in its tail.", "The rest of the states lies in shells that aren't named, such as most elements' outer s, or in no orbital, as between the atoms. Most metals' empty p shells aren't projected on, so their neighbours' counts and shares take in part of that weight.", "The empty d shell of Sr is projected on for the shares, and not for the counts.", "The d shell of Sr is wide enough to take in part of the neighbours' states, so its weight at the Fermi level can be too high."], "structure": {"cell": {"a": 4.118, "c": 15.71}, "sites": [["Sr", "1a", 0, 0, 0], ["Sr", "2c", 0, 0, 0.282], ["Ni", "2d", "1/3", "2/3", 0.446], ["Cu", "2d", "1/3", "2/3", 0.8579], ["As", "2d", "1/3", "2/3", 0.1394], ["As", "2d", "1/3", "2/3", 0.5897]], "relaxed_in": "r²SCAN", "starting_structure": "a calculated one from the Alexandria database"}, "values": {"filled_shells": {"Ni 3d": {"electrons_per_atom": 8.9, "centre_eV": -1.92, "lower_mark_eV": -3.5, "upper_mark_eV": -0.8}, "Cu 3d": {"electrons_per_atom": 9.8, "centre_eV": -3.16, "lower_mark_eV": -4.1, "upper_mark_eV": -2.0}, "As 4s": {"electrons_per_atom": 1.7, "centre_eV": -11.21, "lower_mark_eV": -11.8, "upper_mark_eV": -8.1}, "As 4p": {"electrons_per_atom": 4.4, "centre_eV": -3.16, "lower_mark_eV": -5.0, "upper_mark_eV": -1.0}}, "states_at_the_fermi_level_per_eV_per_atom": 0.37, "mean_states_per_eV_per_atom_in_ranges_from_the_fermi_level": {"−1.5 to 0 eV": 0.77, "−0.3 to 0 eV": 0.47, "0 to 0.3 eV": 0.36, "0 to 1.5 eV": 0.35}, "shares_at_the_fermi_level_percent": {"As 4p": 35, "Ni 3d": 35, "Sr 4d": 17, "Cu 3d": 6, "As 4s": 2, "the rest": 6}, "states_at_the_fermi_level_per_eV_per_atom_of_its_element": {"Sr 4d": 0.23, "Ni 3d": 0.7, "Cu 3d": 0.11, "As 4s": 0.016, "As 4p": 0.35}}, "ground_state": {"method": "r²SCAN", "program": "our DFT code", "energy_above_hull_meV_per_atom": 57, "magnetic_order": "none"}, "notes_on_the_results": {"notes": ["Within 1.5 eV of the Fermi level the density of states, per eV and atom and averaged over about 0.1 eV, is highest (2.17) at −1.45 eV. It stays above half of that from −2.23 to −1.27 eV, which reaches beyond those 1.5 eV. Within 1.5 eV of the Fermi level it is lowest (0.25) at +1.25 eV."]}, "run_times": {"this_property": ["Our DFT code, r²SCAN single point with density of states, 2 runs (11 atoms, 300 k-points, 1,620-point k-mesh for the density of states): 30 to 49 s each on 16 vCPUs.", "Of these, the runs added for the analysis of the shells (methods run: r²SCAN) used 8.0 vCPU-minutes.", "Of these, the runs added for the analysis of the Fermi level (methods run: r²SCAN) used 13 vCPU-minutes.", "A calculation may also rest on runs that weren't added for it."]}}